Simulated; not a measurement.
{"formula": "LaPtZnGe2", "space_group": "P4/nmm", "property": "optical response and colour of a metal", "method": {"name": "r²SCAN", "program": "dft", "known_error": "In our tests on 21 metals, its reflectance near 633 nm missed the measured one by 4 percentage points in the median, but by 19 to 28 in copper, TiN and AuAl₂, and in an earlier test by 38 in VN."}, "notes": ["The spectrum is that of independent particles, without local fields or spin–orbit coupling. The free electrons' damping isn't calculated, but taken as 0.1 eV. The transitions between bands are smeared by 0.1 eV, and their lifetimes, which would smooth peaks and dips, are left out.", "A reflectance is a flat surface's at normal incidence, and the colour is that of its mirror reflection in daylight. They and ε are means over polarisations. The film is free-standing and has that mean ε, and the sunlight is AM1.5G. The sphere is far smaller than the wavelength, and a value for a range is a mean over photon energy.", "r²SCAN misplaces the f levels of La, so the transitions from or to them are unreliable.", "The lowest plasmon is taken as the first energy at which ε₁ rises through zero with an ε₂ under 2, or under 5 if that zero is sharp. The strongest peak of energy loss can lie far higher. Over 8 eV ε₁ often grazes zero, so the plasmon can be many eV wide, and another zero could have counted. Its energy hasn't been tested against measurement."], "values": {"unscreened_plasma_energy_of_free_electrons_eV": 4.42, "least_unscreened_plasma_energy_over_polarisations_eV": 2.42, "polarisation_of_plasmon_and_onset": "across c", "lowest_plasmon_eV": 13.66, "interband_onset_eV": null, "reflectance_percent": {"450 nm": 51, "550 nm": 51, "633 nm": 50, "650 nm": 50}, "permittivity_at_633_nm": {"ε1": 4.1, "ε2": 19}, "interband_ε2": {"0.5 eV": 52, "0.75 eV": 33, "1 eV": 18, "1.25 eV": 19, "1.5 eV": 20, "2 eV": 19, "3 eV": 16, "5 eV": 7.2}, "colour_CIELAB": {"L*": 77, "a*": -1, "b*": 0, "C*": 2}, "sunlight_absorbed_by_an_opaque_piece_percent": 44, "daylight_through_a_10_nm_film_percent": 23, "width_of_hyperbolic_range_eV": 0.0, "absorption_of_a_small_sphere_in_water_um2_per_um3": {"400 to 700 nm": 13, "700 to 1350 nm": 6.7}, "mean_interband_ε2_from_800_to_2500_nm": 26}, "structure": {"origin_choice": 2, "cell": {"a": 4.37, "c": 10.335}, "sites": [["La", "2c", 0.25, 0.25, 0.2585], ["Pt", "2c", 0.25, 0.25, 0.6191], ["Zn", "2a", 0.75, 0.25, 0], ["Ge", "2b", 0.75, 0.25, 0.5], ["Ge", "2c", 0.25, 0.25, 0.8604]], "relaxed_in": "r²SCAN", "starting_structure": "a guess, made by putting other elements into another crystal's structure, and relaxing or resizing it with learned potentials"}, "ground_state": {"method": "r²SCAN", "program": "dft", "energy_above_hull_meV_per_atom": 0, "magnetic_order": "none"}, "notes_on_the_results": {"notes": ["The free electrons' plasma energy is 4.42 eV (5.1 across c and 2.4 along c). The plasmon is given for light polarised across c, where the crystal conducts best. That polarisation's ε₁ first rises through zero at 1.37 eV, but with an ε₂ of 17 that is too damped to count as a plasmon. The lowest zero that is sharp, or has little loss, is the plasmon at 13.66 eV.", "For light polarised across c, the ε₂ of the transitions between bands is already over 1 at 0.3 eV, the lowest energy that is looked at, so no onset is given. A clear window, in which it stays under 1 just above the plasmon, is looked for only where the plasmon lies under 5 eV.", "At 633 nm, depending on the polarisation, it reflects 48% across c and 54% along c, a contrast of 6 points.", "The absorption of a small sphere of it in water has no strong, clear peak between 0.5 and 5 eV, but rises to 68 μm² per μm³ by 5 eV. The sphere's plasmon needs ε₁ near −3.5 and a small ε₂.", "From 1.00 eV to 1.36 eV, ε₁ is negative for one polarisation and positive for another, and that is the widest of several such stretches. But to count as hyperbolic it has to be larger in size than ε₂ in both, and no such range is 0.05 eV wide. Within that stretch it comes nearest at 1.16 eV, where ε is −6.4 + 17i across c and 8.8 + 24i along c."]}, "run_times": {"this_property": ["r²SCAN single point with independent-particle optics (10 atoms, 294 k-points, 92 empty bands, k·p interpolation between the k-points): 29 min on 4 vCPUs (AMD EPYC)."]}}